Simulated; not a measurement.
{"formula": "CuVCl4", "space_group": "P2/m", "property": "band gap", "method": {"name": "HSE06, without phonons or spin–orbit coupling", "program": "dft", "known_error": "In our tests on 44 magnetic insulators of 3d metals, HSE06 missed the measured gap, mostly an edge of absorption, by 0.7 eV on average, and was usually too wide."}, "notes": ["The least direct gap is taken within one spin.", "HSE06's band edges were sought on its k-mesh, at points where the ground state's bands lie at or near their edges, and where its own levels pointed to a narrower gap. So a place that symmetry doesn't fix is usually taken from those bands, and is only rough.", "HSE06 can hold up moments and open a false gap in a compound that is really a metal, as many with one d electron or a mixed valence are.", "Coordinates of k are in the reciprocal axes of the conventional cell.", "The remaining notes are on the crystal's structure and ground state.", "r²SCAN binds monovalent Cu in halides too weakly against divalent Cu and the metal, by 0.3 to 0.5 eV for each Cu atom in our tests against measurement. So it makes the real CuCl, CuBr and CuI unstable, and halides with less Cu too stable.", "r²SCAN+U+rVV10 can choose the wrong magnetic order, or give one to a crystal that really has none."], "caution": "The crystal's structure or ground state is in some doubt; see the notes after the results.", "structure": {"cell": {"a": 5.752, "b": 3.495, "c": 6.281, "beta": 93.5}, "sites": [["Cu", "1a", 0, 0, 0], ["V", "1f", 0, 0.5, 0.5], ["Cl", "2m", 0.2502, 0, 0.6572], ["Cl", "2n", 0.2158, 0.5, 0.1779]], "relaxed_in": "r²SCAN+U+rVV10 (U = 1 eV on V)", "starting_structure": "a calculated one from the Alexandria database"}, "values": {"band_gap_eV": 0.22, "gap_type": "indirect", "valence_top_at": "zone-boundary point k = (0.5, 0, −0.5)", "conduction_bottom_at": "near k = (0, 0.17, 0.5)", "least_direct_gap_eV": 0.33, "least_direct_gap_at": "zone-boundary point k = (0.5, 0, −0.5)", "sizes_of_the_largest_moments_within_atomic_spheres_μB": {"V": 2.33, "Cu": 0.54, "Cl": 0.12}}, "ground_state": {"method": "r²SCAN+U+rVV10", "program": "dft", "energy_above_hull_meV_per_atom": 3, "band_gap_eV": 0.0, "magnetic_order": "ferrimagnetic", "kind_of_order_is_decided_in_this_method": false}, "notes_on_the_results": {"notes": ["Both edges belong to the majority spin.", "The remaining notes are on the crystal's structure and ground state.", "The magnetic order is undecided, since the lowest states are too close to rank with confidence.", "The crystal comes out as a metal with its U, which suits insulators: a U favours moments, and an order of charges or orbitals that would open a gap can be missed."]}, "run_times": {"this_property": ["HSE06 single point with band energies, 3 runs (6 atoms, 120 k-points, spin-polarised): from 34 s to 62 s (both of those: bands at 15 k-points) on 16 vCPUs, summing to 2.4 min.", "PBEsol+U single point, 2 runs (6 atoms, 30 k-points, spin-polarised): 6 to 7 s each on 4 vCPUs (Intel Xeon).", "PBEsol+U search for the lowest filling of the orbitals (6 atoms, 30 k-points, spin-polarised, light settings): 43 s on 4 vCPUs (Intel Xeon).", "Together these used 41 vCPU-minutes."]}}